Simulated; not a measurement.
{"fragment": "O2", "formula": "O2", "face": "IrAl(110)", "about": "Part of a network of reactions for the thermal atomic layer deposition of IrAl on itself. The slab was cut from the crystal at rev-vdW-DF2's lattice (a = 3.006 Å), and is 6.5 Å thick, with its lowest 50% of atoms held and Al and Ir outermost. In rev-vdW-DF2 it had the lowest surface energy, by only 1 to 3%, of 8 endings of 5 low-index faces that aren't polar, each in its smallest cell, at chemical potentials midway between those of the film's equilibria with its two neighbouring solids. In rev-vdW-DF2's tests of this slab with Cl, CO and an adatom, a finer k-mesh than the energies' moved an energy of adsorption by up to 0.04 eV (2.2%), a wider cell (where the site was the same) by 0.02 eV (1.0%), and more held layers by 0.08 eV (4.1%), where the percentages are of those energies' mean size.", "method": "Plane-wave PAW DFT. rev-vdW-DF2 made the structures and vibrations, from starts that learned potentials proposed, and r²SCAN+rVV10, optB88-vdW and RPBE are single points on those structures. optB88-vdW is close kin to rev-vdW-DF2, so their agreement shows little, and RPBE has no dispersion, so it binds large fragments too weakly. A star marks what is adsorbed. Each fragment is alone in its cell on a clean face, where a film that grows is crowded and rough. Energies are electronic, with no zero-point energy unless they say so. The slab is Al32Ir32, with its lowest 32 atoms held, in a cell of 1.02 nm² by 22.5 Å, with a dipole correction. Its k-mesh is 2×2 shifted for structures and 3×3 for energies, which are extrapolated from a Gaussian smearing of 0.2 eV. Each energy had a search for lower electronic states. rev-vdW-DF2's also tested for a magnet, and the other methods have spin only where it found one. Free molecules and solids were relaxed in rev-vdW-DF2 too, in cells and meshes of their own, and each method has one cutoff for them and the slab. Atoms count as bonded within 1.22 times the sum of their covalent radii plus 0.1 Å, and hollows of different stacking aren't told apart. Wavenumbers are with the slab held still, so by the reduced mass the stretch of a bond to one of its atoms is too low, by up to about half where that atom is much the lighter.", "search": "The learned potential PET-MAD relaxed 40 starts, which were made by bringing the free molecule down onto the face, and as that could put its centre on the slab, 24 more that were docked. It then tried 16 changes to the lowest. Another learned potential relaxed 48 more starts. DFT relaxed 2 of the proposed structures.", "known_errors": ["Against 9 binding energies of H, O and small molecules on Ru, Rh and Ir, derived from measurements, the mean absolute error was 0.33 eV (29% of the mean size) in rev-vdW-DF2, 0.49 (43%) in r²SCAN+rVV10, 0.33 (29%) in optB88-vdW and 0.29 (25%) in RPBE. In rev-vdW-DF2, all of them were too strong. RPBE's error is mostly that of NH₃ and two alkanes, which it binds too weakly or not at all. In rev-vdW-DF2, 7 differences between them of over 0.2 eV (0.61 on average) were 25% off, and 100% had the right sign. So rev-vdW-DF2 missed our pass mark (0.2 eV and 25%, with differences under 50% off and 85% right in sign). Trends between faces are barely tested. No measured case had a halogen, a precursor or a large ligand, or was on Mo or a compound.", "A random 75 early fragments were searched again, about three times as hard and from another seed. In rev-vdW-DF2 that found a state over 0.1 eV lower (3% of a mean formation energy) in 6 of them, by at most 0.8 eV. The larger ones among them had had about 50 to 65 starts on PET-MAD, where later ones have 112."], "first_starts_that_became_something_else_on_PET-MAD": {"2 O*": 39}, "adsorption_energy_eV": {"reaction": "O2(g) → O2*", "unpaired_electrons_in_the_gas": 2, "rev-vdW-DF2": -1.3, "r²SCAN+rVV10": -1.2, "optB88-vdW": -1.38, "RPBE": -0.52, "range": "0.86 eV, 78% of their mean size (0.18 eV without RPBE)", "signs": "agree"}, "formation_energy_eV": {"reaction": "2 H2O(g) → O2* + 2 H2(g)", "rev-vdW-DF2": 3.56, "r²SCAN+rVV10": 3.77, "optB88-vdW": 3.39, "RPBE": 4.21, "range": "0.82 eV, 22% of their mean size (0.38 eV without RPBE)", "signs": "agree"}, "desorption": {"about": "Whole, by detailed balance with an ideal gas, assuming that every collision sticks with no barrier, on 15 sites a nm². It may react sooner. The adsorbate's atoms vibrate harmonically on a rigid slab, with imaginary modes and those under 50 cm⁻¹ raised to that, which understates the entropy of what is loosely bound.", "°C": [200, 300, 400], "rev-vdW-DF2_zero_point_change_on_adsorbing_eV": 0.04, "free_energy_of_adsorption_at_10_Pa_eV": {"rev-vdW-DF2": [-0.09, 0.16, 0.4], "r²SCAN+rVV10": [0.01, 0.25, 0.5], "optB88-vdW": [-0.17, 0.07, 0.32], "RPBE": [0.69, 0.94, 1.18]}, "log10_rate_constant_per_s": {"rev-vdW-DF2": [3.2, 5.5, 7.1], "r²SCAN+rVV10": [4.3, 6.4, 7.8], "optB88-vdW": [2.3, 4.8, 6.4], "RPBE": [11.5, 12.3, 12.9], "range": [9.2, 7.5, 6.5], "range_without_RPBE": [2.0, 1.6, 1.4]}}, "in_rev-vdW-DF2": {"bonded": "O to 1 Al and 2 Ir; O to 1 Al", "bonds_to_the_slab_Å": {"O1–Ir(s)": [2.19, 2.19], "O1–Al(s)": [2.38], "O2–Al(s)": [1.79]}, "own_bonds_Å": {"O1–O2": 1.48}, "bader_charge_e": -1.21, "bader_charges_e": {"O1": -0.48, "O2": -0.73}, "work_function_eV": {"clean": 5.22, "with_it": 5.58}, "d_band_centre_of_the_bonded_atoms_when_clean_eV": -1.69, "largest_move_of_a_slab_atom_Å": 0.28, "wavenumbers_cm-1": "106 173 306 351 530 726", "structure_Å": "O1 0.00 0.00 1.41; O2 -1.16 0.83 1.78; Al(s) -1.62 1.14 0.08; Ir(s) -0.36 -1.46 -0.19; Ir(s) 1.25 0.82 -0.19"}, "doubts": ["Some of these results are doubtful; see the notes after them."], "notes_on_the_results": {"doubts": ["In DFT 1 of its 2 starts didn't stay whole, and the lowest of those became 2 O*, so this minimum may be a high and short-lived one, whose energy is no guide to how strongly the face binds it."]}, "run_times": ["a search for a fragment's poses with the learned potential PET-MAD (66 atoms): 161 s on 16 vCPUs (Intel Xeon).", "relaxations with a learned potential, and not DFT (66 atoms): 5 s on one shared H100.", "rev-vdW-DF2 relaxation of a slab, 3 runs (64 to 66 atoms): 18 to 81 s each on 16 vCPUs (AMD EPYC).", "rev-vdW-DF2 single point on a slab, with a search for lower electronic states, 3 runs (64 to 66 atoms): 18 to 173 s each on 16 vCPUs (AMD EPYC).", "r²SCAN+rVV10 single point on a slab, with a search for lower electronic states, 2 runs (64 to 66 atoms): 67 to 79 s each on 16 vCPUs (AMD EPYC).", "optB88-vdW single point on a slab, with a search for lower electronic states, 2 runs (64 to 66 atoms): 24 to 26 s each on 16 vCPUs (AMD EPYC).", "RPBE single point on a slab, with a search for lower electronic states, 2 runs (64 to 66 atoms): 18 to 75 s each on 16 vCPUs (AMD EPYC, Intel Xeon).", "rev-vdW-DF2 force constants of an adsorbate by finite differences in the DFT code (66 atoms): 96 s on 16 vCPUs (AMD EPYC)."]}